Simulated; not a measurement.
{"formula": "RuGe", "space_group": "P2_13", "property": "relaxed structure and ground state", "method": {"name": "LAK", "program": "VASP 6.6.1", "in_general": "The crystal is relaxed with density functional theory in VASP, a plane-wave PAW code, using LAK, a meta-GGA functional, with spin. DFT starts from a learned potential's guess (PET-MAD or PET-OMat) where that lies near the starting structure, and from the starting structure too where the guess goes far. A few collinear magnetic orders are tried wherever a moment survives, and the relaxation keeps the starting symmetry unless such an order lowers it. All this is at 0 K, for perfectly ordered crystals, without zero-point energy, spin–orbit coupling, a Hubbard U or long-range dispersion forces. VASP gives the energies, forces and stresses, and our own optimiser moves the atoms and the cell, with the stress corrected for the finite cutoff."}, "values": {"volume_Å3_per_atom": 14.8, "density_g_per_cm3": 9.74, "formation_energy_eV_per_atom": -0.278, "band_gap_eV": 0.24, "least_direct_gap_eV": 0.32, "magnetic_order": "none"}, "structure": {"cell": {"a": 4.911}, "sites": [["Ru", "4a", 0.3739, 0.3739, 0.3739], ["Ge", "4a", 0.6632, 0.6632, 0.6632]], "relaxed_in": "LAK", "starting_structure": "a calculated one from the Materials Project", "before_relaxation": {"space_group": "P2_13", "cell": {"a": 4.857}, "sites": [["Ru", "4a", 0.3725, 0.3725, 0.3725], ["Ge", "4a", 0.664, 0.664, 0.664]]}}, "notes_on_the_results": {"notes": ["Relaxed RuGe: space group P2_13, 8 atoms in the primitive cell, 14.80 Å³ per atom, 9.74 g/cm³", "Neighbours: Ru has 7 Ge (1 at 2.46, 3 at 2.50 and 3 at 2.84 Å) and 6 Ru at 3.01 Å. Ge has 7 Ru (1 at 2.46, 3 at 2.50 and 3 at 2.84 Å). The shortest Ge–Ge distance is 3.05 Å.", "Formation energy: −0.278 eV per atom, from hcp Ru (space group P6_3/mmc) and Ge (space group Fd-3m).", "Magnetism: no moments survive from a start with parallel spins.", "Band gap (LAK): 0.24 eV, indirect, from a point near k = (0.25, 0, 0) to a point near k = (0.34, 0.16, 0). At their nearest, the two edges' k-points lie 0.23 Å⁻¹ apart. The least direct gap is 0.32 eV, at a point near k = (0.33, 0, 0). Here k is in the reciprocal axes of the conventional cell."]}, "run_times": {"this_calculation": ["VASP, LAK single point, 3 runs (8 atoms): from 78 s (54 k-points, spin-polarised, light settings) to 2.1 min (256 k-points) on 4 vCPUs (AMD EPYC), summing to 5.4 min.", "The learned potential PET-OMat, finite-difference Hessian to precondition DFT's relaxation (8 atoms): 9 s on 4 vCPUs (AMD EPYC).", "VASP, LAK relaxation (8 atoms, 5×5×5 k-mesh, 3 steps): 2.8 min on 4 vCPUs (AMD EPYC).", "VASP, LAK single point with band energies (8 atoms, 250 k-points, bands at 115 k-points): 8.2 min on 4 vCPUs (AMD EPYC).", "Together these used 66 vCPU-minutes."]}}